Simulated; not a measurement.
{"formula": "Y2Si4CN6", "space_group": "P2_1/c", "property": "surface energy and band edges", "of": {"face": "(0 1 1)", "termination": "Y (out of YN), with N (out of YN) at 0.16 Å and SiC at 0.29 Å beneath it as cut"}, "method": {"name": "r²SCAN on a slab, with HSE06 for the band edges that are marked so", "program": "dft", "known_error": "In our tests on ten faces, ionisation energies were on average 0.4 eV off in HSE06 and 0.8 in r²SCAN, and up to 1.1 and 1.7 too low (MgO), and seven faces' affinities 0.3 and 0.4 eV off on average, and up to 0.9 and 1.2; the surface energy is untested."}, "notes": ["The band edges are the crystal's own, and leave out the face's states in the gap.", "The cut isn't flat, but goes round some atoms.", "The cut breaks 11.8 Y–N (2.34 to 2.59 Å), 4.7 Si–N (1.75 to 1.76 Å) and 2.4 Si–C (1.91 Å) bonds per nm², besides 2.4 Y–Si (3.10 Å) and 2.4 Y–Y (3.44 Å) contacts, for the two new faces together.", "The slab is bare and stoichiometric. A learned potential (PET-OMat) chose its cut and starting positions, from which r²SCAN relaxed it, with its middle held. A reconstruction may have been missed.", "The remaining notes are on the crystal's structure and ground state.", "The gap in r²SCAN is typically 20 to 30% too narrow, by our tests."], "caution": "Some of these results are doubtful; see the notes after them.", "values": {"surface_energy_J_per_m2": 2.3, "ionisation_energy_eV": 4.39, "electron_affinity_eV": 0.81, "ionisation_energy_hse06_eV": 4.85, "electron_affinity_hse06_eV": 0.5, "gap_at_face_eV": 1.78, "filled_surface_states_above_valence_top_eV": 0.86, "empty_surface_states_below_conduction_bottom_eV": 0.94, "tensile_surface_stress_averaged_over_directions_N_per_m": -0.6, "outer_atoms_move_out_from_slab_middle_A": {"Y": -0.3}}, "structure": {"cell": {"a": 5.921, "b": 9.922, "c": 11.882, "beta": 119.63}, "sites": [["Y", "4e", 0.1562, 0.0875, 0.4185], ["Y", "4e", 0.1703, 0.066, 0.9053], ["Si", "4e", 0.1772, 0.2276, 0.659], ["Si", "4e", 0.2993, 0.706, 0.8238], ["Si", "4e", 0.3362, 0.7119, 0.5792], ["Si", "4e", 0.495, 0.5205, 0.2496], ["C", "4e", 0.4762, 0.7085, 0.2466], ["N", "4e", 0.0037, 0.2097, 0.0018], ["N", "4e", 0.0184, 0.2378, 0.2455], ["N", "4e", 0.2015, 0.054, 0.6371], ["N", "4e", 0.2603, 0.5361, 0.7788], ["N", "4e", 0.4405, 0.5441, 0.6016], ["N", "4e", 0.4614, 0.7155, 0.9901]], "relaxed_in": "r²SCAN", "starting_structure": "a calculated one from the Materials Project", "slab": {"atoms": 156, "thickness_A": 21.5, "surface_cell": {"a": 5.92, "b": 14.32, "gamma": 90.2}}}, "ground_state": {"method": "r²SCAN", "program": "dft", "energy_above_hull_meV_per_atom": 0, "magnetic_order": "none"}, "notes_on_the_results": {"notes": ["The face's states suggest that broken Si–N and Si–C bonds are left dangling, and a face that rebonds can have a far lower energy and other band edges."]}, "run_times": {"this_property": ["The learned potential PET-OMat, first guess at the structure, which DFT may not use (52 atoms): 13 s on 4 vCPUs (AMD EPYC).", "The learned potential PET-OMat, screening and relaxations of candidate slabs, 4 runs: from 3.9 min (at most 128 atoms, 1 face) to 16 min (at most 200 atoms, 6 faces) on 16 vCPUs (AMD EPYC), summing to 35 min.", "r²SCAN relaxation in a fixed cell, 6 runs (6 k-points, cell with vacuum): from 23 s (52 atoms, 6 steps) to 89 s (156 atoms, 7 steps) on 16 vCPUs (AMD EPYC), summing to 5.3 min.", "r²SCAN single point, 12 runs: from 11 s (52 atoms, 36 k-points) to 71 s (156 atoms, 8 k-points, cell with vacuum) on 16 vCPUs (AMD EPYC), summing to 6.0 min.", "r²SCAN single point with band energies, 4 runs: from 8 s (52 atoms, 18 k-points, bands at 1 k-point) to 2.8 min (156 atoms, 8 k-points, bands at 22 k-points, cell with vacuum) on 16 vCPUs (AMD EPYC), summing to 6.4 min.", "r²SCAN single point with band energies (52 atoms, 8 k-points, bands at 1 k-point): 20 s on 4 vCPUs (AMD EPYC).", "HSE06 single point with band energies (52 atoms, 8 k-points, bands at 1 k-point): 39 s on 16 vCPUs (AMD EPYC).", "HSE06 single point, 3 runs (cell with vacuum): from 74 s (52 atoms, 6 k-points) to 2.4 min (104 atoms, 3 k-points) on 16 vCPUs (AMD EPYC), summing to 5.8 min.", "Together these used 16 vCPU-hours.", "These runs were for 3 cuts of its faces together."]}}